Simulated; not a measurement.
{"formula": "Cs2SnI6", "space_group": "Fm-3m", "property": "spin–orbit splittings at the band edges", "method": {"name": "r²SCAN with spin–orbit coupling", "program": "dft", "known_error": "In our tests on 11 semiconductors with no atom heavier than tellurium, r²SCAN's split-off energies were typically 5% under the measured ones (in Carrier and Wei, arXiv:cond-mat/0403409), while its gaps are usually too narrow, and its spin splittings have had only one test against measurement (Sakano et al., arXiv:1205.3005)."}, "notes": ["The bands, and so the gap, were made self-consistent with spin–orbit coupling, with no atom moved.", "The crystal has an inversion, which with time reversal keeps every level twofold, so no band's spins are split."], "caution": "Some of these results are doubtful; see the notes after them.", "values": {"r²SCAN_gap_without_the_coupling_eV": 0.29, "r²SCAN_gap_with_the_coupling_eV": 0.21, "valence_top_at": "Γ", "conduction_bottom_at": "Γ", "valence_spin_splitting_meV": 0, "valence_spin_splitting_coefficient_α_eV_Å": 0, "conduction_spin_splitting_meV": 0, "conduction_spin_splitting_coefficient_α_eV_Å": 0}, "structure": {"cell": {"a": 11.613}, "sites": [["Cs", "8c", 0.25, 0.25, 0.25], ["Sn", "4a", 0, 0, 0], ["I", "24e", 0.2474, 0, 0]], "relaxed_in": "r²SCAN+rVV10", "starting_structure": "a measured one from the Crystallography Open Database"}, "ground_state": {"method": "r²SCAN+rVV10", "program": "dft", "energy_above_hull_meV_per_atom": 0, "magnetic_order": "none"}, "notes_on_the_results": {"notes": ["Without the coupling, the valence edge at Γ is a threefold level. With it, the second pair of levels there lies under 1 meV lower than the first, and the third 382 meV lower. The closest fit to one threefold level has a split-off energy of 382 meV. That doesn't count as a value, since without the coupling another level lies 476 meV lower, and the coupling here may be strong enough to mingle the two.", "Without the coupling, the conduction edge isn't a threefold level that lies clear of the other bands, so it gets no split-off energy.", "The remaining notes are on the crystal's structure and ground state.", "In r²SCAN+rVV10, a gap as narrow as this crystal's is often half the real one, or less."]}, "run_times": {"this_property": ["r²SCAN single point, 2 runs (9 atoms): 6 s (3×3×3 k-mesh) and 17 s (5×5×5 k-mesh) on 4 vCPUs (Intel Xeon).", "r²SCAN single point with band energies, 2 runs (9 atoms, 4×4×4 k-mesh): 7 s (bands at 2 k-points) and 14 s (bands at 32 k-points) on 4 vCPUs (Intel Xeon).", "r²SCAN+SOC single point with band energies (9 atoms, 4×4×4 k-mesh, with a search for the band edges over many further k-points): 11 s on 16 vCPUs (Intel Xeon).", "Together these used 5.9 vCPU-minutes."]}}